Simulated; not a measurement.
{"formula": "SrYPt10", "space_group": "Pmmm", "property": "Bader charges", "method": {"name": "r²SCAN, with Bader's analysis of the density", "program": "our DFT code", "known_error": "In our tests on over 100 crystals, our DFT code's and VASP's mean charges of an element differed by 0.01 e in the median, and by about 0.3 e at most, in perchlorates, where our DFT code's match a calculation with all the electrons."}, "notes": ["Sites are numbered by element in the order of the structure's list, and are given only where an element's atoms differ by 0.05 e or more.", "A Bader charge is not an oxidation state: in a salt it's usually smaller, and in an alloy it also counts how the atoms share the space.", "Our own script averages the atoms' charges, and gives any maximum of the density on a bond between two like atoms of a non-metal or metalloid to those atoms.", "Electrons between the atoms, as in an electride, count as an atom's unless the density has a maximum there.", "The values leave out spin–orbit coupling."], "values": {"mean_charges_e": {"Sr": 1.47, "Y": 1.98, "Pt": -0.35}, "charges_of_unlike_sites_e": {"Pt1": -0.31, "Pt2": -0.32, "Pt3": -0.41, "Pt4": -0.38, "Pt5": -0.31}, "mean_basin_volumes_Å3": {"Sr": 16.9, "Y": 15.0, "Pt": 18.8}}, "structure": {"cell": {"a": 4.401, "b": 5.375, "c": 9.315}, "sites": [["Sr", "1a", 0, 0, 0], ["Y", "1g", 0, 0.5, 0.5], ["Pt", "1d", 0.5, 0, 0.5], ["Pt", "1f", 0.5, 0.5, 0], ["Pt", "2q", 0, 0, 0.3386], ["Pt", "2r", 0, 0.5, 0.174], ["Pt", "4v", 0.5, 0.2522, 0.2545]], "relaxed_in": "r²SCAN", "starting_structure": "a calculated one from the Alexandria database"}, "ground_state": {"method": "r²SCAN", "program": "our DFT code", "energy_above_hull_meV_per_atom": 0, "magnetic_order": "none"}, "run_times": {"this_property": ["Our DFT code, r²SCAN single point with Bader charges (12 atoms, 392 k-points): 47 s on 4 vCPUs (AMD EPYC)."]}}